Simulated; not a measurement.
{"formula": "Co3(P2O7)2", "space_group": "P-1", "property": "relaxed structure and formation energy", "method": {"name": "r²SCAN+U (U = 2.3 eV on Co)", "program": "dft", "known_error": "On oxides and halides with a U in our tests, it missed measured formation enthalpies by 0.03 eV per atom and volumes by 1% on average. Its competing phases and elements may have used any of our builds. Put on one zero, their energies agreed within 0.13 meV per atom in nine of ten, but about one magnetic run in fifty ended in another state."}, "notes": ["The hull is built from a list of measured and predicted phases of these elements, in the same method. Most of those were relaxed by a learned potential and then loosely by DFT, which in a few left the potential's cell as it was.", "The energies of the metals with a U, and of O₂, F₂ and Cl₂, each have a shift that is fitted to measured formation enthalpies.", "A label such as Co1 counts that element's sites, in the structure's order.", "The formation energy is relative to Co's fitted energy, black P (measured enthalpies usually start from red P or else from white P, which lies higher) and O₂'s fitted energy.", "Its gap is called direct or indirect in the zone of the magnetic cell, which is twice as large as the crystal's primitive cell and folds its bands.", "In our tests on oxides, the gap in r²SCAN with a U missed measured ones by 0.5 eV on average, and was about as often too wide as too narrow.", "r²SCAN+U can choose the wrong magnetic order, or give one to a crystal that really has none."], "caution": "Some of these results are doubtful; see the notes after them.", "values": {"formation_energy_eV_per_atom": -1.986, "energy_above_hull_meV_per_atom": 87, "band_gap_eV": 0.91, "gap_is_direct": true, "least_direct_gap_eV": 0.91, "density_g_per_cm3": 3.31, "volume_Å3_per_atom": 12.52, "magnetic_order": "antiferromagnetic", "kind_of_order_is_decided_in_this_method": false, "net_moment_μB_per_formula_unit": 0.0, "dimensions_of_bonding": 3, "is_polar": false, "nearest_neighbours_Å": {"P–O": 1.48, "Co–O": 1.84}, "neighbours": {"Co1": "6 O (2 at 1.99, 2 at 2.06 and 2 at 2.68 Å)", "Co2": "5 O at 1.84 to 2.13 Å", "P1 and P2": "4 O at 1.48 to 1.61 Å", "O1, O4 and O7": "1 P at 1.48 to 1.51 Å and 1 Co at 1.93 to 2.06 Å (P–O–Co 135 to 146°)", "O2": "1 P at 1.54 Å and 1 Co at 1.84 Å (P–O–Co 127°)", "O3": "2 P at 1.59 and 1.61 Å (140° apart)", "O5": "1 P at 1.56 Å and 2 Co at 1.96 and 2.13 Å", "O6": "1 P at 1.56 Å and 2 Co at 1.89 and 2.68 Å"}, "shortest_distances_of_other_pairs_Å": {"Co–Co": 3.09}, "lowest_mixture_of_other_formulas": [{"formula": "Co2P2O7", "space_group": "P2_1/c", "share_of_atoms": 0.524, "formation_energy_eV_per_atom": -2.133, "structure_is_from": "the Materials Project"}, {"formula": "CoP2O6", "space_group": "C2/c", "share_of_atoms": 0.429, "formation_energy_eV_per_atom": -2.231, "structure_is_from": "the Materials Project"}, {"formula": "O2", "share_of_atoms": 0.048}], "energy_above_that_mixture_meV_per_atom": 87}, "structure": {"cell": {"a": 5.597, "b": 6.877, "c": 7.297, "alpha": 98.12, "beta": 91.21, "gamma": 108.53}, "sites": [["Co", "1a", 0, 0, 0], ["Co", "2i", 0.354, 0.5227, 0.3263], ["P", "2i", 0.0752, 0.2992, 0.6792], ["P", "2i", 0.3596, 0.6968, 0.932], ["O", "2i", 0.0115, 0.0953, 0.7439], ["O", "2i", 0.1445, 0.6631, 0.4245], ["O", "2i", 0.1527, 0.4733, 0.8584], ["O", "2i", 0.2375, 0.8545, 0.903], ["O", "2i", 0.3033, 0.3567, 0.5551], ["O", "2i", 0.4061, 0.2897, 0.1828], ["O", "2i", 0.4301, 0.6896, 0.131]], "relaxed_in": "r²SCAN+U (U = 2.3 eV on Co)", "before_relaxation": {"source": "a calculated one from the Materials Project", "space_group": "P-1", "cell": {"a": 5.708, "b": 7.02, "c": 7.419, "alpha": 96.33, "beta": 90.25, "gamma": 106.22}, "sites": [["Co", "1a", 0, 0, 0], ["Co", "2i", 0.3617, 0.5256, 0.3245], ["P", "2i", 0.0833, 0.312, 0.6873], ["P", "2i", 0.3518, 0.693, 0.9252], ["O", "2i", 0.0284, 0.1137, 0.7587], ["O", "2i", 0.1368, 0.6544, 0.4148], ["O", "2i", 0.1489, 0.4831, 0.857], ["O", "2i", 0.2351, 0.8562, 0.902], ["O", "2i", 0.3074, 0.3617, 0.5611], ["O", "2i", 0.4234, 0.2974, 0.1974], ["O", "2i", 0.4264, 0.679, 0.1195]]}}, "notes_on_the_results": {"notes": ["DFT reaches this structure both by itself and after a learned potential has taken the relaxation's first steps. No distortion of lower symmetry was looked for, except any that an order of spins or orbitals brings, so the crystal may be unstable against one.", "Through its 6 O, Co1 shares corners with 2 Co (Co–O–Co 117°) and 6 P. Through its 5 O, Co2 shares an edge with 1 Co, and corners with 1 Co (Co–O–Co 117°) and 5 P. Through its 4 O, each P shares corners with 4 Co and 1 P (P–O–P 140°).", "Another structure of this formula, one from the Materials Project in space group P2_1/c, lies 46 meV per atom below the crystal. That structure has a formation energy of −2.032 eV per atom and 11.6 Å³ per atom, and is listed with 42 atoms in its primitive cell. On its own mesh of k-points, that structure's gap is 0.2 eV in r²SCAN+U (a full calculation may find another magnetic order, and a gap that differs by about 1 eV).", "Occupations of the d shells' natural orbitals, out of 1 for each spin, with U = 2.3 eV on Co: Co1, majority 1.00 × 3, 0.99, 0.98 and minority 0.99, 0.98, 0.13, 0.04 × 2; Co2, majority 1.00 × 3, 0.99 × 2 and minority 1.00, 0.33, 0.22, 0.20, 0.14.", "The electrons with a U may settle in several states, and this is the lowest that a search found in this cell."]}, "run_times": {"relaxation_and_ground_state": ["The learned potential PET-OMat, first guess at the structure, which DFT may not use (21 atoms): 10 s on 4 vCPUs (AMD EPYC).", "r²SCAN+U single point, 33 runs: from 8 s (21 atoms, 80 k-points, light settings) to 98 s (42 atoms, 40 k-points, spin-polarised, light settings) on 16 vCPUs (AMD EPYC), summing to 27 min.", "r²SCAN+U search for the lowest filling of the orbitals, 3 runs (spin-polarised, light settings): from 2.4 min (21 atoms, 12 k-points) to 6.2 min (42 atoms, 6 k-points) on 4 vCPUs (AMD EPYC), summing to 13 min.", "r²SCAN+U relaxation, 3 runs (21 atoms, spin-polarised): from 26 s (36 k-points, 8 steps) to 88 s (60 k-points, 14 steps) on 16 vCPUs (AMD EPYC), summing to 2.5 min.", "r²SCAN+U single point with band energies, 2 runs (42 atoms, 80 k-points, spin-polarised): 83 s (bands at 68 k-points) and 2.1 min (bands at 155 k-points) on 16 vCPUs (AMD EPYC).", "Together these used 9.6 vCPU-hours."]}}